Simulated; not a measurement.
{"formula": "MgSn2", "space_group": "Fddd", "property": "relaxed structure and formation energy", "method": {"name": "r²SCAN", "program": "dft", "known_error": "On alloys and other crystals with few anions or none in our tests, it missed measured formation enthalpies by 0.05 eV per atom and volumes by 1.5% on average. Its competing phases and elements may have used any of our builds. Put on one zero, their energies agreed within 0.13 meV per atom in nine of ten, but about one magnetic run in fifty ended in another state."}, "notes": ["A learned potential took the relaxation's first steps, and DFT finished it. No distortion of lower symmetry was looked for, except any that an order of spins or orbitals brings, so the crystal may be unstable against one.", "The values with spin–orbit coupling rest on a further run, with no atom moved. All the others leave it out.", "The hull is built from a list of measured and predicted phases of these elements, in the same method. Most of those were relaxed by a learned potential and then loosely by DFT, which in a few left the potential's cell as it was.", "The states at the Fermi level are averaged over about 0.1 eV.", "The formation energy is relative to hcp Mg and grey Sn.", "r²SCAN puts grey tin, the reference for Sn, about 0.1 eV per atom too far below white tin, the metal (against the real difference in Mehl et al., arXiv:2010.07168). So a metal's formation energy can be about 0.1 eV too high for each Sn atom, as our fit to measured intermetallics also finds, with a wide scatter. That changes its energy above the hull only where elemental Sn is a competing phase."], "structure": {"origin_choice": 2, "cell": {"a": 5.943, "b": 9.425, "c": 10.643}, "sites": [["Mg", "8a", 0.125, 0.125, 0.125], ["Sn", "16f", 0.125, 0.4563, 0.125]], "relaxed_in": "r²SCAN", "before_relaxation": {"source": "a calculated one from the Alexandria database", "space_group": "Fddd", "origin_choice": 2, "cell": {"a": 5.805, "b": 9.67, "c": 10.855}, "sites": [["Mg", "8a", 0.125, 0.125, 0.125], ["Sn", "16f", 0.125, 0.457, 0.125]]}}, "values": {"formation_energy_eV_per_atom": 0.039, "energy_above_hull_meV_per_atom": 169, "cohesive_energy_eV_per_atom": 2.71, "band_gap_eV": 0.0, "states_at_fermi_level_per_eV_per_atom": 0.43, "unenhanced_sommerfeld_coefficient_mJ_per_K2_per_mol_of_atoms": 1.02, "density_g_per_cm3": 5.83, "volume_Å3_per_atom": 24.84, "magnetic_order": "none", "formation_energy_with_spin_orbit_eV_per_atom": 0.042, "band_gap_with_spin_orbit_eV": 0.0, "states_at_fermi_level_with_spin_orbit_per_eV_per_atom": 0.44, "dimensions_of_bonding": 3, "is_polar": false, "nearest_neighbours_Å": {"Mg–Sn": 3.12}, "neighbours": {"Mg": "10 Sn (2 at 3.12, 4 at 3.14 and 4 at 3.37 Å)", "Sn": "5 Mg (1 at 3.12, 2 at 3.14 and 2 at 3.37 Å) and 5 Sn (2 at 3.16, 1 at 3.18 and 2 at 3.34 Å)"}, "shortest_distances_of_other_pairs_Å": {"Mg–Mg": 3.85}, "lowest_mixture_of_other_formulas": [{"formula": "Mg2Sn", "space_group": "Fm-3m", "share_of_atoms": 0.5, "formation_energy_eV_per_atom": -0.26, "structure_is_from": "the Materials Project"}, {"formula": "Sn", "share_of_atoms": 0.5}], "energy_above_that_mixture_meV_per_atom": 169}, "notes_on_the_results": {"notes": ["Another structure of this formula, one from the Materials Project in space group Cmmm, lies 39 meV per atom below the crystal. That structure has a formation energy of 0.000 eV per atom and 25.2 Å³ per atom, and is listed with 6 atoms in its primitive cell. On its own mesh of k-points, that structure's gap is zero in r²SCAN.", "No moments survive from a start with parallel spins."]}, "run_times": {"relaxation_and_ground_state": ["The learned potential PET-MAD, first guess at the structure, which DFT may not use (6 atoms): 10 s on 4 vCPUs (AMD EPYC).", "r²SCAN single point, 4 runs (6 atoms): from 9 s (240 k-points, light settings) to 19 s (9×9×9 k-mesh) on 4 vCPUs, summing to 52 s.", "r²SCAN relaxation (6 atoms, 256 k-points, 6 steps): 39 s on 4 vCPUs (Intel Xeon).", "r²SCAN relaxation (6 atoms, 9×9×9 k-mesh, 7 steps): 7 s on 16 vCPUs (AMD EPYC).", "r²SCAN single point with band energies (6 atoms, 7×7×7 k-mesh, bands at 258 k-points): 9 s on 16 vCPUs (Intel Xeon).", "r²SCAN single point with density of states (6 atoms, 135 k-points, 1,080-point k-mesh for the density of states): 22 s on 4 vCPUs (Intel Xeon).", "r²SCAN+SOC single point with density of states (6 atoms, 135 k-points, 1,080-point k-mesh for the density of states): 17 s on 16 vCPUs (Intel Xeon).", "Together these used 17 vCPU-minutes."]}}